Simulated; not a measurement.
{"formula": "La2Pd3Sn4Ge", "space_group": "P-4m2", "property": "orbital make-up of the electronic states", "method": {"name": "r²SCAN, with Löwdin's projections of the states", "program": "our DFT code", "known_error": "In our tests on 61 crystals, our DFT code and VASP agreed within 0.05 eV on a centre and 1 point on a share nine times in ten, but another choice of orbitals often changes a share by 10 to 60% of itself, and typically moves a centre by 0.1 eV, or by 0.3 for an early metal's d and 0.7 for a metal's p."}, "notes": ["Our DFT code projects the states on free atoms' orbitals, made orthogonal by Löwdin's method, and our own script averages over energy, so counts and shares are approximate.", "A shell's centre is the mean energy of the middle 80% of its filled states, over all its element's atoms, and its marks are the means around their 10% and 90% points. Its count includes its share of the bonds, so a formally empty shell has one too.", "Energies are from the Fermi level, and states are counted down to −12 eV, or −17 for La 5d, Sn 5s, Sn 5p, Ge 4s and Ge 4p. A shell may have gaps between its marks, so its centre is a mean and needn't be a level. Weight in a distant band can pull a mark far out, and the centre too.", "Densities of states are of both spins, and are converged to about 5%, except beside narrow peaks and in dips. Those at the Fermi level are averaged over about 0.1 eV, so beside a steep edge they take in its tail.", "The rest of the states lies in shells that aren't named, such as most elements' outer s, or in no orbital, as between the atoms. Most metals' empty p shells aren't projected on, so their neighbours' counts and shares take in part of that weight.", "The d shell of La is wide enough to take in part of the neighbours' states, so its weight in the filled states and at the Fermi level can be too high.", "The f shell of La is empty in the free atom, so its count is mixed in from other states, and its weight in the filled states and at the Fermi level depends much on the projection.", "These states are calculated without spin–orbit coupling, which would split Sn 5p."], "values": {"filled_shells": {"La 5d": {"electrons_per_atom": 2.1, "centre_eV": -2.27, "lower_mark_eV": -7.0, "upper_mark_eV": -0.3}, "La 4f": {"electrons_per_atom": 0.2, "centre_eV": -1.58, "lower_mark_eV": -4.7, "upper_mark_eV": -0.1}, "Pd 4d": {"electrons_per_atom": 9.3, "centre_eV": -3.46, "lower_mark_eV": -4.7, "upper_mark_eV": -2.1}, "Sn 5s": {"electrons_per_atom": 1.4, "centre_eV": -7.69, "lower_mark_eV": -10.0, "upper_mark_eV": -2.4}, "Sn 5p": {"electrons_per_atom": 2.7, "centre_eV": -3.11, "lower_mark_eV": -6.5, "upper_mark_eV": -0.7}, "Ge 4s": {"electrons_per_atom": 1.5, "centre_eV": -8.52, "lower_mark_eV": -11.0, "upper_mark_eV": -2.0}, "Ge 4p": {"electrons_per_atom": 2.7, "centre_eV": -3.85, "lower_mark_eV": -8.2, "upper_mark_eV": -1.1}}, "states_at_the_fermi_level_per_eV_per_atom": 0.46, "mean_states_per_eV_per_atom_in_ranges_from_the_fermi_level": {"−1.5 to 0 eV": 0.51, "−0.3 to 0 eV": 0.43, "0 to 0.3 eV": 0.37, "0 to 1.5 eV": 0.53}, "shares_at_the_fermi_level_percent": {"Sn 5p": 33, "La 5d": 27, "Pd 4d": 16, "Sn 5s": 6, "La 4f": 5, "Ge 4p": 5, "Ge 4s": 1, "the rest": 6}, "states_at_the_fermi_level_per_eV_per_atom_of_its_element": {"La 5d": 0.62, "La 4f": 0.12, "Pd 4d": 0.24, "Sn 5s": 0.071, "Sn 5p": 0.38, "Ge 4s": 0.064, "Ge 4p": 0.23}}, "structure": {"cell": {"a": 4.669, "c": 10.643}, "sites": [["La", "2g", 0, 0.5, 0.2462], ["Pd", "1a", 0, 0, 0], ["Pd", "2g", 0, 0.5, 0.6248], ["Sn", "1c", 0.5, 0.5, 0.5], ["Sn", "1d", 0, 0, 0.5], ["Sn", "2g", 0, 0.5, 0.8675], ["Ge", "1b", 0.5, 0.5, 0]], "relaxed_in": "r²SCAN", "starting_structure": "a calculated one from the Alexandria database"}, "ground_state": {"method": "r²SCAN", "program": "our DFT code", "energy_above_hull_meV_per_atom": 63, "magnetic_order": "none"}, "notes_on_the_results": {"notes": ["Within 1.5 eV of the Fermi level the density of states, per eV and atom and averaged over about 0.1 eV, is highest (1.62) at the upper end of that range. Within 1.5 eV of the Fermi level it is lowest (0.31) at +0.35 eV."]}, "run_times": {"this_property": ["Our DFT code, r²SCAN single point with density of states (10 atoms, 256 k-points, 1,372-point k-mesh for the density of states): 41 s on 16 vCPUs (Intel Xeon)."]}}